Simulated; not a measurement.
{"formula": "Sr5Pt2Au", "space_group": "I4/mcm", "property": "electric field gradients and quadrupole couplings", "method": {"name": "r²SCAN", "program": "dft", "known_error": "These runs use's own PAW data, which differ from the ground state's."}, "notes": ["The gradients are for atoms at rest. Vzz is the tensor's principal value of largest size. A coupling is the size of eQVzz/h, for the isotope's tabulated quadrupole moment Q (Stone, IAEA, INDC(NDS)-0833, 2021). A site's number counts its element's sites in the structure's order.", "Spin–orbit coupling is left out, which can move the gradients at and beside Pt and Au. In our tests it moved some heavy elements' by next to nothing, and Bi's in Bi₂Se₃ by over half.", "We haven't compared a gradient at Pt with measurement, so the known error doesn't cover it."], "caution": "Some of these results are doubtful; see the notes after them.", "values": {"sites": {"Sr1": {"Vzz_1e21_V_per_m2": 5.85, "asymmetry": 0.0, "isotope": "87Sr", "quadrupole_coupling_size_MHz": 43.1, "highest_NQR_line_MHz": 7.19}, "Sr2": {"Vzz_1e21_V_per_m2": 1.57, "asymmetry": 0.87, "isotope": "87Sr", "quadrupole_coupling_size_MHz": 11.6, "highest_NQR_line_MHz": 1.8}, "Pt": {"Vzz_1e21_V_per_m2": -18.2, "asymmetry": 0.03}, "Au": {"Vzz_1e21_V_per_m2": -14.1, "asymmetry": 0.0, "Vzz_axis": "along c (towards a neighbouring Sr)", "isotope": "197Au", "quadrupole_coupling_size_MHz": 187, "highest_NQR_line_MHz": 93.4}}}, "structure": {"cell": {"a": 8.112, "c": 15.229}, "sites": [["Sr", "4c", 0, 0, 0], ["Sr", "16l", 0.1721, 0.6721, 0.1362], ["Pt", "8h", 0.3776, 0.8776, 0], ["Au", "4a", 0, 0, 0.25]], "relaxed_in": "r²SCAN", "starting_structure": "a calculated one from the Alexandria database"}, "ground_state": {"method": "r²SCAN", "program": "dft", "energy_above_hull_meV_per_atom": 0, "magnetic_order": "none"}, "notes_on_the_results": {"notes": ["By Löwdin's projections in the DFT code, Au's d orbitals hold 9.71 electrons, and dxy + dx²−y² − (dxz + dyz)/2 − dz² is +0.01, with z along the axis of Vzz. These counts move charge from anions to cations, so they compare only between sites with like neighbours, and to about 0.03 electron. A positive imbalance makes Vzz more positive, but uneven p orbitals, which aren't counted, often outweigh it.", "The gradient at Pt is what is left of large parts that cancel.", "The gradient at Au is less sure than the known error says. Those of linear gold(I) were 11 to 38% too small, and those of square-planar gold(III) up to 1.9 mm/s off, most of all where the measured one is near zero.", "At Sr1, Sr2 and Pt, a coarser mesh of k-points may change the gradient by up to a quarter, or by 0.04 × 10²¹ V/m² where it is small.", "Where the asymmetry is near 1, Vzz's sign and axis say little."]}, "run_times": {"this_property": ["r²SCAN single point with electric field gradients (16 atoms, 432 k-points): 80 s on 4 vCPUs (Intel Xeon).", "r²SCAN single point with electric field gradients on a coarser k-mesh as a check (16 atoms, 200 k-points): 81 s on 4 vCPUs (Intel Xeon).", "r²SCAN single point (16 atoms, 200 k-points): 17 s on 16 vCPUs (AMD EPYC).", "Together these used 15 vCPU-minutes."]}}